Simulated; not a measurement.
{"formula": "La3NiSn2", "space_group": "Pnma", "property": "Mössbauer parameters", "of": {"nucleus": "119Sn"}, "method": {"name": "r²SCAN", "program": "dft", "known_error": "In our tests its isomer shifts missed 27 measured ones by 0.12 mm/s on average, and its splittings were typically a quarter off, and too large for tin(II)."}, "notes": ["The parameters are for atoms at rest. Velocities are for the γ ray of 23.87 keV. The splitting has the sign of eQVzz, for the excited level's tabulated quadrupole moment Q of −132 mb (Stone, IAEA, INDC(NDS)-0833, 2021). A site's number counts its element's sites in the structure's order.", "The hyperfine field rests on the calculated magnetic order, leaves out its orbital and dipolar parts, and isn't given as a value. At Sb in Pd₂MnSb it was 15% too large (Phys. Rev. C 13, OSTI 7362589).", "The isomer shift is against CaSnO₃ or SnO₂, from the density at the nucleus by a straight line that is fitted to the measured shifts of 27 sites. How well it ranks similar crystals hasn't been tested.", "Spin–orbit coupling is left out, which can move the gradients at and beside Sn. In our tests it moved some heavy elements' by next to nothing, and Bi's in Bi₂Se₃ by over half.", "The gradients are those of the magnetic state, whose order, uneven filling of the orbitals or slight distortion can give a site a gradient or an asymmetry that the structure's symmetry forbids.", "The remaining notes are on the crystal's structure and ground state.", "r²SCAN can give a metal moments that are too large, or that the real one lacks, and can choose the wrong order."], "caution": "The crystal's structure or ground state is in some doubt; see the notes after the results.", "structure": {"cell": {"a": 12.666, "b": 4.572, "c": 12.406}, "sites": [["La", "4c", 0.0608, 0.25, 0.1269], ["La", "4c", 0.2272, 0.25, 0.7995], ["La", "4c", 0.3842, 0.25, 0.0511], ["Ni", "4c", 0.1246, 0.25, 0.3634], ["Sn", "4c", 0.3007, 0.25, 0.4927], ["Sn", "4c", 0.4828, 0.25, 0.8086]], "relaxed_in": "r²SCAN", "starting_structure": "a calculated one from the Alexandria database"}, "values": {"sites": {"Sn1": {"isomer_shift_mm_per_s": 1.85, "quadrupole_splitting_mm_per_s": 0.69, "Vzz_1e21_V_per_m2": -8.03, "asymmetry": 0.44, "Vzz_axis": "along b", "contact_hyperfine_field_T": null}, "Sn2": {"isomer_shift_mm_per_s": 1.82, "quadrupole_splitting_mm_per_s": -0.57, "Vzz_1e21_V_per_m2": 6.74, "asymmetry": 0.4, "Vzz_axis": "along b", "contact_hyperfine_field_T": null}}, "mean_isomer_shift_mm_per_s": 1.84}, "ground_state": {"method": "r²SCAN", "program": "dft", "energy_above_hull_meV_per_atom": 24, "magnetic_order": "ferromagnetic", "kind_of_order_is_decided_in_this_method": false}, "notes_on_the_results": {"notes": ["At Sn1 the calculation gives a contact hyperfine field of +2.7 T, counted as positive along the crystal's net spin moment.", "At Sn2 the calculation gives a contact hyperfine field of −2.3 T, counted as positive along the crystal's net spin moment.", "By Löwdin's projections, Sn1's valence shell holds 1.40 s and 3.24 p electrons, of which the p orbital along the axis of Vzz holds 1.09 electrons, and the two across it 1.07 each on average; Sn2's valence shell holds 1.36 s and 3.24 p electrons, of which the p orbital along the axis of Vzz holds 1.04 electrons, and the two across it 1.10 each on average. These counts move charge from anions to cations, so they compare only between sites with like neighbours, and to about 0.03 electron. In our tests an imbalance of under 0.2 electron followed the gradient poorly. In a few test crystals an s electron was worth about +3.6 mm/s of shift, and a p electron −0.4.", "The remaining notes are on the crystal's structure and ground state.", "The magnetic order is undecided, since a rougher run with opposed spins, which are slight within the atomic spheres, ended near or below parallel spins and wasn't followed up."]}, "run_times": {"this_property": ["r²SCAN single point with electric field gradients, 2 runs (24 atoms, spin-polarised): 91 s (126 k-points) and 6.0 min (264 k-points) on 16 vCPUs.", "r²SCAN single point (24 atoms, 126 k-points, spin-polarised): 2.5 min on 16 vCPUs (AMD EPYC).", "Together these used 2.7 vCPU-hours."]}}